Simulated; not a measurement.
{"series": "Ta adatoms at steps of Pt", "what_changes": "the step", "about": "These values are gathered from the members' own records, and the series may have further members that aren't given here. A pair of members is compared in the methods that have both. The methods disagree on it if two put it in opposite orders, each by more than any stated margin, and it's otherwise too close to tell if one is within that margin. Signs are counted likewise. A percentage is null where the mean size is within the margin. Agreement between methods doesn't show that they're right.", "quantities": [{"quantity": "barrier for hopping along the step's foot, in eV", "methods_and_checks": ["Plane-wave PAW in the DFT code. Sites and paths were searched on a learned potential that was corrected to each member's first method, and were converged in every semilocal one, while any hybrid's values are single points. The steps lie only four to six rows apart, and wider terraces weren't tried. That, the slab's thinness and its k-mesh can each move a small value by a large part of itself. A barrier for hopping is the highest saddle on the lowest route that was found from the adatom's lowest site to a copy of it, less that site's energy. Against 5 measured barriers along steps, r²SCAN+rVV10's median error is 35% (0.27 eV), and against 10 measured Ehrlich–Schwoebel barriers it is 0.15 eV (120% of their mean size), with 0.68 eV the worst. PBEsol's are 39% and 136%, and RPBE's 30% and 98%. Always guessing the median measured value would err by 18% and 0.05 eV (44%), so both miss our marks. It was noticed afterwards that one measured descent probably counts from a trap at the step's brink. Counted so, r²SCAN+rVV10's median error falls to 0.10 eV (85%), which still misses. Real steps have kinks, at which descent can be easier."], "members": [{"member": "a B step (with a triangular microfacet) of Pt(111)", "note": "Its own record lists a doubt, and the adatom is only metastable on the surface.", "PBEsol": 0.665, "r²SCAN+rVV10": 0.608, "RPBE": 0.455}, {"member": "a close-packed step of Pt(100)", "note": "Its own record lists a doubt, and the adatom is only metastable on the surface.", "r²SCAN+rVV10": 1.1, "PBEsol": 1.1, "RPBE": 1.005}, {"member": "an A step (with a square microfacet) of Pt(111)", "note": "Its own record lists a doubt, and the adatom is only metastable on the surface.", "PBEsol": 1.065, "r²SCAN+rVV10": 1.014, "RPBE": 0.949}], "agreement": {"margin": 0.02, "all methods": {"on_each_member's_sign": {"agree": 3, "disagree": 0}, "on_each_pair's_order": {"agree": 3, "disagree": 0}}, "r²SCAN+rVV10 against PBEsol": {"on_each_member's_sign": {"agree": 3, "disagree": 0}, "on_each_pair's_order": {"agree": 3, "disagree": 0}, "mean_difference": -0.036, "mean_absolute_difference_as_percent_of_the_mean_size": 3.8, "mean_absolute_difference_in_changes_between_members_as_percent_of_their_mean_size": 13.1}, "RPBE against PBEsol": {"on_each_member's_sign": {"agree": 3, "disagree": 0}, "on_each_pair's_order": {"agree": 3, "disagree": 0}, "mean_difference": -0.14, "mean_absolute_difference_as_percent_of_the_mean_size": 14.9, "mean_absolute_difference_in_changes_between_members_as_percent_of_their_mean_size": 26.4}}}, {"quantity": "Ehrlich–Schwoebel barrier, by a hop, in eV", "methods_and_checks": ["Plane-wave PAW in the DFT code. Sites and paths were searched on a learned potential that was corrected to each member's first method, and were converged in every semilocal one, while any hybrid's values are single points. The steps lie only four to six rows apart, and wider terraces weren't tried. That, the slab's thinness and its k-mesh can each move a small value by a large part of itself. An Ehrlich–Schwoebel barrier is the descent's saddle less that of the terrace's hop. Against 5 measured barriers along steps, r²SCAN+rVV10's median error is 35% (0.27 eV), and against 10 measured Ehrlich–Schwoebel barriers it is 0.15 eV (120% of their mean size), with 0.68 eV the worst. PBEsol's are 39% and 136%, and RPBE's 30% and 98%. Always guessing the median measured value would err by 18% and 0.05 eV (44%), so both miss our marks. It was noticed afterwards that one measured descent probably counts from a trap at the step's brink. Counted so, r²SCAN+rVV10's median error falls to 0.10 eV (85%), which still misses. Real steps have kinks, at which descent can be easier."], "members": [{"member": "a B step (with a triangular microfacet) of Pt(111)", "note": "Its own record lists a doubt, and the adatom is only metastable on the surface.", "PBEsol": 1.108, "r²SCAN+rVV10": 1.255, "RPBE": 0.892}, {"member": "a close-packed step of Pt(100)", "note": "Its own record lists a doubt, and the adatom is only metastable on the surface.", "RPBE": 0.479}, {"member": "an A step (with a square microfacet) of Pt(111)", "note": "Its own record lists a doubt, and the adatom is only metastable on the surface.", "PBEsol": 1.106, "r²SCAN+rVV10": 1.148, "RPBE": 1.093}]}, {"quantity": "Ehrlich–Schwoebel barrier, by exchange, in eV", "methods_and_checks": ["Plane-wave PAW in the DFT code. Sites and paths were searched on a learned potential that was corrected to each member's first method, and were converged in every semilocal one, while any hybrid's values are single points. The steps lie only four to six rows apart, and wider terraces weren't tried. That, the slab's thinness and its k-mesh can each move a small value by a large part of itself. An Ehrlich–Schwoebel barrier is the descent's saddle less that of the terrace's hop. Against 5 measured barriers along steps, r²SCAN+rVV10's median error is 35% (0.27 eV), and against 10 measured Ehrlich–Schwoebel barriers it is 0.15 eV (120% of their mean size), with 0.68 eV the worst. PBEsol's are 39% and 136%, and RPBE's 30% and 98%. Always guessing the median measured value would err by 18% and 0.05 eV (44%), so both miss our marks. It was noticed afterwards that one measured descent probably counts from a trap at the step's brink. Counted so, r²SCAN+rVV10's median error falls to 0.10 eV (85%), which still misses. Real steps have kinks, at which descent can be easier."], "members": [{"member": "a B step (with a triangular microfacet) of Pt(111)", "note": "Its own record lists a doubt, and the adatom is only metastable on the surface.", "PBEsol": 0.095, "r²SCAN+rVV10": 0.152, "RPBE": 0.129}, {"member": "a close-packed step of Pt(100)", "note": "Its own record lists a doubt, and the adatom is only metastable on the surface.", "RPBE": -1.557}, {"member": "an A step (with a square microfacet) of Pt(111)", "note": "Its own record lists a doubt, and the adatom is only metastable on the surface.", "PBEsol": -0.289, "r²SCAN+rVV10": -0.214, "RPBE": -0.221}]}, {"quantity": "energy at the step's foot, from the terrace, in eV", "methods_and_checks": ["Plane-wave PAW in the DFT code. Sites and paths were searched on a learned potential that was corrected to each member's first method, and were converged in every semilocal one, while any hybrid's values are single points. The steps lie only four to six rows apart, and wider terraces weren't tried. That, the slab's thinness and its k-mesh can each move a small value by a large part of itself. It is negative where the step's foot binds the adatom more strongly than the terrace does. It wasn't checked against measurements."], "members": [{"member": "a B step (with a triangular microfacet) of Pt(111)", "note": "Its own record lists a doubt, and the adatom is only metastable on the surface.", "PBEsol": -1.414, "RPBE": -1.151}, {"member": "a close-packed step of Pt(100)", "note": "Its own record lists a doubt, and the adatom is only metastable on the surface."}, {"member": "an A step (with a square microfacet) of Pt(111)", "note": "Its own record lists a doubt, and the adatom is only metastable on the surface.", "PBEsol": -1.766}]}, {"quantity": "adsorption energy at the step's foot, in eV", "methods_and_checks": ["Plane-wave PAW in the DFT code. Sites and paths were searched on a learned potential that was corrected to each member's first method, and were converged in every semilocal one, while any hybrid's values are single points. The steps lie only four to six rows apart, and wider terraces weren't tried. That, the slab's thinness and its k-mesh can each move a small value by a large part of itself. An adsorption energy is from the clean slab and the free atom, and is negative where the atom binds. Against 26 measured adsorption energies of metal atoms, nearly all on metals, r²SCAN+rVV10's median error is 26% (0.53 eV; always guessing the measured median gives 15%), and it binds too strongly in 21. That misses our mark of 10%."], "members": [{"member": "a B step (with a triangular microfacet) of Pt(111)", "note": "Its own record lists a doubt, and the adatom is only metastable on the surface.", "PBEsol": -10.042, "r²SCAN+rVV10": -9.557, "RPBE": -8.472}, {"member": "a close-packed step of Pt(100)", "note": "Its own record lists a doubt, and the adatom is only metastable on the surface.", "r²SCAN+rVV10": -10.097, "PBEsol": -10.508, "RPBE": -8.963}, {"member": "an A step (with a square microfacet) of Pt(111)", "note": "Its own record lists a doubt, and the adatom is only metastable on the surface.", "PBEsol": -10.366, "r²SCAN+rVV10": -9.852, "RPBE": -8.811}], "agreement": {"margin": 0.02, "all methods": {"on_each_member's_sign": {"agree": 3, "disagree": 0}, "on_each_pair's_order": {"agree": 3, "disagree": 0}}, "r²SCAN+rVV10 against PBEsol": {"on_each_member's_sign": {"agree": 3, "disagree": 0}, "on_each_pair's_order": {"agree": 3, "disagree": 0}, "mean_difference": 0.47, "mean_absolute_difference_as_percent_of_the_mean_size": 4.6, "mean_absolute_difference_in_changes_between_members_as_percent_of_their_mean_size": 22.1}, "RPBE against PBEsol": {"on_each_member's_sign": {"agree": 3, "disagree": 0}, "on_each_pair's_order": {"agree": 3, "disagree": 0}, "mean_difference": 1.56, "mean_absolute_difference_as_percent_of_the_mean_size": 15.1, "mean_absolute_difference_in_changes_between_members_as_percent_of_their_mean_size": 5.4}}}]}